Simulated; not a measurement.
{"material": "amorphous SiO₂/largely crystalline HfO₂ with an oxide layer of 50% Ge and 50% Ho", "family": "dipole layers between amorphous silica and largely crystalline hafnia", "design": {"dopant": "Ho", "codopant": "Ge", "share": 50}, "added_cations_1e14_per_cm2": {"Ge": 3.63, "Ho": 3.63}, "method": "Learned potentials made this structure. NEP89 quenched the two films, and PET-MAD relaxed them, and then, with every mass set to 25 u, melted the middle of the stack at 5000 K, held it at 3200 K for 4.5 ps, cooled it to 1400 K in 9 ps and then to 100 K, and relaxed it. r²SCAN in our DFT code at 500 eV (PAW, Γ point, dipole correction) then relaxed it for up to 12 steps, towards 0.12 eV/Å. Atoms tagged 0 stayed where the potentials put them, and those tagged 2 moved as one body. The undoped stacks' and crystalline oxides' values were calculated beforehand in our DFT code, with the same PAW files. A threshold shift is the vacuum step of a blank, which is the same stack with a layer of HfO₂, less this stack's. The learned potential is poor for open 4f shells, so it melted Y in place of Ho, and only the DFT relaxation tells the two apart. There Ho is trivalent, with its 4f electrons held in the core, so their levels are left out of the gap.", "check_against_measurements": "This method missed its check: for six elements, differences between mean shifts were 0.32 V off, where 0.25 was allowed and predicting no change gives 0.44. That supports a large change's direction, and not its size. The other quantities are unchecked. No measured shift was compared for Ge. No measured shift was compared for Ho.", "limits": "There is no silicon channel, gate metal or fixed charge, and the layer was put at the interface by hand. The potentials have no explicit long-range electrostatics. PET-MAD's energies favour large dipoles more than r²SCAN's do, so it probably exaggerates differences between layers. The slab's free faces can set its gap. The melt's height is fixed by an assumed volume for each oxide, which the added thickness mostly repeats.", "note": "This is one small glass. Its step scatters from glass to glass by 0.6 to 1.2 V, depending on the layer, so only the mean of many is a prediction. A state's shares are as our DFT code divides it among the atoms, and another division would give other shares.", "caution": "Some of these results are doubtful; see the notes after them.", "zero_of_the_shifts": "The blank only adds HfO₂ to HfO₂, which should shift nothing, yet its vacuum step lies 0.26 ± 0.05 V from that of the stack with no layer, for an unknown cause. So the zero of these shifts is unsure by about that much, and those from the blank were mostly more negative than the measured ones. This layer's mean shift is negative from the blank and positive from the stack with no layer, so the calculation doesn't show which way it moves a threshold.", "threshold_shift_of_all_cells_V": {"mean": -0.225, "standard_error": 0.069, "cells": 126, "mean_from_the_stack_with_no_layer": 0.033}, "r2SCAN": {"vacuum_step_hafnia_less_silica_eV": 0.225, "slab_gap_eV": 3.465, "highest_filled_state_shares": {"O": 0.96, "Si": 0.0, "Hf": 0.04, "Ge": 0.0, "Ho": 0.0}, "lowest_empty_state_shares": {"O": 0.63, "Si": 0.09, "Hf": 0.05, "Ge": 0.21, "Ho": 0.02}, "threshold_shift_V": -1.87, "largest_force_left_eV_per_angstrom": 0.059, "dopants": {"Ge": {"effective_coordination_number": 3.82, "oxygen_bond_angstrom": 1.751, "share_of_its_oxygens_on_Si": 0.23, "share_of_its_oxygens_on_Hf": 0.54}, "Ho": {"effective_coordination_number": 4.83, "oxygen_bond_angstrom": 2.214, "share_of_its_oxygens_on_Si": 0.06, "share_of_its_oxygens_on_Hf": 0.83}}, "Si_O_Si_bridges": 45, "oxygens_on_one_Si": 5, "O_O_bonds": 0}, "structure_from_the_learned_potentials": {"cell_angstrom": [10.5, 10.5, 29.0], "elements": "O Si Si O O Si Si O O Si O O Si O O O O O Si O O O O O O O O O Si O O Si O O O Si Si O O O Si O O O Si O O Si O O Si Si Si O Si O O O O Si O O Si Si Si O Si Si O O O O O O Hf O Hf Hf O O O O Hf Hf O Hf O O O O O O Hf Hf O O Hf Hf O O Hf O O Hf Hf O O O O Hf Hf O O Hf O O Hf O O O O O Hf O O Hf O Hf O Hf O O O O Hf O O O Hf O O O O Hf O Ge Ho O O Ge Ho O O Ge O O O Ho O O O O Ge O Ho O", "tags": "0111010000010110100011110101010100000000111101111010001110010101110110011122112221212211122212112211221222211112112111221212121112222212112211211111111111111111111111", "positions_angstrom": [[0.079, 10.281, 7.586], [6.292, 1.406, 12.276], [6.896, 6.132, 10.42], [1.149, 3.696, 9.781], [1.404, 2.57, 7.382], [6.847, 3.734, 8.92], [5.028, 10.358, 6.95], [2.867, 2.865, 5.272], [10.083, 4.404, 7.605], [9.795, 4.608, 5.994], [2.537, 8.238, 8.354], [8.169, 3.16, 9.617], [1.362, 2.436, 5.76], [6.703, 9.284, 10.517], [5.336, 0.823, 11.081], [9.0, 10.304, 5.426], [8.723, 9.18, 12.16], [5.268, 10.115, 8.529], [1.043, 3.939, 8.182], [8.203, 4.44, 5.643], [9.02, 9.153, 9.384], [5.484, 6.962, 10.685], [9.901, 3.044, 11.581], [1.288, 9.096, 10.211], [4.459, 1.349, 6.646], [1.915, 2.918, 12.406], [0.972, 0.906, 5.37], [2.758, 7.231, 11.538], [0.024, 10.211, 5.948], [0.9, 5.141, 12.095], [4.045, 9.175, 6.417], [5.563, 4.024, 11.514], [6.815, 3.069, 7.426], [0.403, 8.743, 5.427], [2.076, 5.134, 7.787], [9.358, 0.05, 8.638], [3.682, 5.298, 8.009], [0.218, 3.483, 5.233], [10.279, 6.094, 5.544], [7.656, 1.917, 5.307], [4.066, 6.242, 10.958], [0.416, 7.705, 12.663], [6.887, 4.989, 11.57], [2.36, 8.7, 15.049], [0.621, 7.326, 6.167], [3.656, 5.564, 9.586], [5.671, 2.875, 12.587], [5.34, 10.027, 10.136], [8.144, 7.104, 10.642], [2.228, 7.192, 5.956], [2.58, 9.032, 11.189], [4.264, 2.882, 6.118], [7.805, 0.562, 6.172], [8.265, 0.832, 7.717], [8.883, 2.194, 10.687], [5.581, 3.45, 9.959], [6.913, 5.389, 8.959], [6.435, 10.212, 6.168], [4.238, 3.925, 7.375], [1.041, 6.648, 11.65], [4.31, 6.599, 7.255], [0.716, 6.708, 10.071], [3.308, 7.849, 6.965], [0.923, 3.591, 11.4], [1.087, 7.913, 9.021], [9.707, 1.07, 9.845], [7.058, 3.302, 5.855], [8.181, 8.72, 10.712], [4.293, 4.986, 11.942], [5.545, 3.432, 5.238], [0.199, 7.421, 7.752], [9.347, 5.231, 15.582], [1.788, 3.791, 19.81], [2.21, 1.167, 14.677], [4.275, 3.701, 22.241], [0.393, 3.704, 23.715], [8.614, 2.037, 19.314], [2.335, 7.083, 16.374], [5.69, 5.456, 21.758], [3.161, 5.45, 21.953], [2.835, 0.199, 23.763], [5.803, 8.693, 18.979], [6.939, 1.95, 23.341], [3.342, 5.19, 19.455], [8.412, 5.451, 21.953], [6.94, 8.949, 23.341], [4.444, 6.404, 15.894], [3.266, 1.897, 18.632], [1.665, 5.919, 15.002], [8.084, 7.199, 23.765], [5.644, 3.704, 23.713], [5.688, 1.954, 21.756], [5.205, 4.58, 16.248], [1.69, 8.948, 23.343], [9.055, 3.044, 17.485], [0.273, 1.854, 18.894], [1.69, 5.45, 23.344], [4.276, 7.201, 22.242], [9.35, 0.01, 19.971], [8.314, 0.587, 15.928], [1.689, 1.95, 23.341], [0.394, 0.203, 23.714], [3.763, 3.618, 15.36], [9.527, 3.701, 22.241], [9.526, 7.202, 22.241], [0.393, 7.205, 23.717], [0.439, 1.954, 21.758], [8.717, 8.849, 17.993], [4.324, 0.302, 20.18], [9.176, 6.946, 16.79], [3.752, 8.976, 19.458], [3.162, 8.95, 21.953], [4.788, 4.874, 18.107], [7.645, 9.121, 19.712], [8.085, 0.199, 23.764], [4.368, 3.594, 20.234], [0.484, 4.061, 18.277], [6.966, 3.271, 19.313], [2.834, 7.197, 23.766], [3.161, 1.952, 21.952], [8.376, 7.323, 20.21], [8.411, 8.951, 21.953], [6.427, 1.089, 15.659], [2.836, 3.7, 23.767], [1.816, 10.043, 19.375], [9.525, 0.201, 22.24], [6.992, 3.479, 15.535], [5.346, 2.022, 19.278], [6.268, 0.71, 13.697], [4.275, 0.201, 22.24], [5.643, 0.205, 23.714], [0.441, 5.455, 21.759], [8.412, 1.952, 21.951], [5.643, 7.204, 23.716], [0.123, 9.708, 18.282], [0.44, 8.954, 21.757], [2.37, 9.885, 12.486], [7.271, 6.482, 17.273], [6.94, 5.45, 23.343], [5.69, 8.954, 21.758], [6.996, 0.716, 19.293], [9.4, 3.745, 20.115], [8.086, 3.7, 23.766], [1.889, 1.68, 19.983], [2.047, 5.649, 17.966], [9.926, 0.906, 15.421], [5.623, 8.027, 16.899], [7.792, 1.505, 11.655], [0.004, 10.191, 14.053], [1.925, 10.072, 14.176], [3.051, 1.886, 16.552], [9.714, 5.659, 18.247], [3.511, 8.4, 17.617], [8.714, 3.664, 15.861], [5.331, 2.109, 17.111], [4.006, 9.204, 10.534], [0.473, 0.345, 16.676], [1.649, 3.893, 14.473], [8.97, 7.956, 14.908], [1.341, 3.292, 16.638], [5.552, 9.981, 16.085], [0.564, 7.996, 17.253], [9.661, 8.626, 13.526], [9.831, 2.576, 14.826], [7.859, 5.353, 19.496], [3.78, 7.087, 20.137]]}, "structure_after_r2SCAN": {"cell_angstrom": [10.5, 10.5, 29.0], "elements": "O Si Si O O Si Si O O Si O O Si O O O O O Si O O O O O O O O O Si O O Si O O O Si Si O O O Si O O O Si O O Si O O Si Si Si O Si O O O O Si O O Si Si Si O Si Si O O O O O O Hf O Hf Hf O O O O Hf Hf O Hf O O O O O O Hf Hf O O Hf Hf O O Hf O O Hf Hf O O O O Hf Hf O O Hf O O Hf O O O O O Hf O O Hf O Hf O Hf O O O O Hf O O O Hf O O O O Hf O Ge Ho O O Ge Ho O O Ge O O O Ho O O O O Ge O Ho O", "tags": "0111010000010110100011110101010100000000111101111010001110010101110110011122112221212211122212112211221222211112112111221212121112222212112211211111111111111111111111", "positions_angstrom": [[0.079, 10.281, 7.586], [6.335, 1.238, 12.224], [6.97, 6.032, 10.452], [1.15, 3.573, 9.736], [1.404, 2.57, 7.382], [6.905, 3.671, 8.936], [5.028, 10.358, 6.95], [2.867, 2.865, 5.272], [10.083, 4.404, 7.605], [9.795, 4.608, 5.994], [2.537, 8.238, 8.354], [8.252, 3.111, 9.588], [1.362, 2.436, 5.76], [6.733, 9.189, 10.517], [5.312, 0.708, 11.061], [9.0, 10.304, 5.426], [8.808, 9.0, 12.177], [5.268, 10.115, 8.529], [1.043, 3.939, 8.182], [8.203, 4.44, 5.643], [9.022, 9.152, 9.388], [5.564, 6.836, 10.761], [9.939, 2.964, 11.598], [1.309, 8.926, 10.263], [4.459, 1.349, 6.646], [2.006, 2.541, 12.22], [0.972, 0.906, 5.37], [2.842, 7.043, 11.492], [0.024, 10.211, 5.948], [1.137, 4.893, 12.006], [4.045, 9.175, 6.417], [5.666, 3.875, 11.527], [6.815, 3.069, 7.426], [0.403, 8.743, 5.427], [2.076, 5.134, 7.787], [9.358, 0.05, 8.638], [3.682, 5.298, 8.009], [0.218, 3.483, 5.233], [10.279, 6.094, 5.544], [7.656, 1.917, 5.307], [4.159, 6.087, 10.982], [0.506, 7.41, 12.567], [6.979, 4.859, 11.577], [2.714, 8.078, 14.881], [0.621, 7.326, 6.167], [3.746, 5.476, 9.581], [5.782, 2.721, 12.593], [5.359, 9.914, 10.122], [8.207, 7.024, 10.597], [2.228, 7.192, 5.956], [2.672, 8.823, 11.141], [4.264, 2.882, 6.118], [7.805, 0.562, 6.172], [8.265, 0.832, 7.717], [8.933, 2.135, 10.677], [5.665, 3.321, 9.967], [6.95, 5.318, 8.978], [6.435, 10.212, 6.168], [4.238, 3.925, 7.375], [1.169, 6.392, 11.57], [4.31, 6.599, 7.255], [0.822, 6.519, 9.992], [3.308, 7.849, 6.965], [1.003, 3.37, 11.355], [1.117, 7.808, 9.031], [9.784, 1.051, 9.819], [7.058, 3.302, 5.855], [8.22, 8.643, 10.718], [4.374, 4.808, 11.93], [5.545, 3.432, 5.238], [0.199, 7.421, 7.752], [9.822, 4.621, 15.34], [2.308, 3.016, 19.568], [2.496, 0.622, 14.639], [4.844, 2.915, 21.977], [0.962, 2.918, 23.452], [9.107, 1.28, 19.085], [2.766, 6.413, 16.207], [6.259, 4.67, 21.494], [3.729, 4.665, 21.689], [3.404, -0.586, 23.5], [6.291, 7.941, 18.711], [7.507, 1.164, 23.078], [3.832, 4.45, 19.246], [8.981, 4.666, 21.69], [7.508, 8.164, 23.078], [4.932, 5.776, 15.613], [3.782, 1.08, 18.42], [2.124, 5.265, 14.822], [8.653, 6.414, 23.501], [6.212, 2.918, 23.45], [6.256, 1.168, 21.492], [5.69, 3.989, 16.008], [2.258, 8.163, 23.079], [9.534, 2.355, 17.246], [0.737, 1.095, 18.676], [2.258, 4.664, 23.08], [4.845, 6.415, 21.979], [9.844, -0.77, 19.745], [8.724, -0.016, 15.688], [2.258, 1.164, 23.078], [0.962, -0.582, 23.451], [4.206, 3.012, 15.174], [10.095, 2.915, 21.978], [10.094, 6.417, 21.978], [0.962, 6.42, 23.454], [1.007, 1.169, 21.494], [9.167, 8.106, 17.78], [4.897, -0.496, 19.929], [9.574, 6.276, 16.598], [4.257, 8.218, 19.216], [3.73, 8.164, 21.69], [5.236, 4.217, 17.856], [8.097, 8.348, 19.507], [8.654, -0.586, 23.5], [4.891, 2.842, 19.964], [0.933, 3.391, 18.127], [7.478, 2.504, 19.121], [3.403, 6.412, 23.502], [3.73, 1.167, 21.688], [8.816, 6.55, 19.96], [8.98, 8.166, 21.69], [6.832, 0.458, 15.502], [3.404, 2.914, 23.503], [2.316, 9.288, 19.141], [10.094, -0.584, 21.976], [7.453, 2.88, 15.312], [5.85, 1.249, 19.065], [6.373, 0.408, 13.559], [4.843, -0.584, 21.977], [6.212, -0.581, 23.45], [1.009, 4.67, 21.495], [8.98, 1.166, 21.688], [6.211, 6.418, 23.453], [0.586, 8.966, 18.107], [1.008, 8.168, 21.494], [2.624, 9.592, 12.482], [7.681, 5.72, 17.017], [7.509, 4.664, 23.079], [6.259, 8.168, 21.495], [7.512, -0.042, 18.992], [9.928, 3.016, 19.846], [8.654, 2.914, 23.502], [2.363, 0.92, 19.738], [2.484, 4.988, 17.82], [10.355, 0.385, 15.349], [6.11, 7.344, 16.634], [7.807, 1.377, 11.539], [0.305, 9.681, 13.979], [2.198, 9.511, 14.178], [3.55, 1.33, 16.378], [10.13, 4.962, 18.026], [4.019, 7.678, 17.363], [9.159, 3.073, 15.66], [5.81, 1.468, 16.921], [4.064, 9.005, 10.418], [0.866, -0.379, 16.519], [2.06, 3.247, 14.371], [9.126, 7.421, 14.781], [1.811, 2.633, 16.506], [6.03, 9.296, 15.824], [1.0, 7.269, 17.031], [9.762, 8.272, 13.474], [10.294, 2.003, 14.656], [8.33, 4.58, 19.283], [4.329, 6.33, 19.889]]}, "notes_on_the_results": {"known_limit": "Where our DFT code holds a lanthanide's 4f shell in the core, it uses pslibrary's PAW files with an added f projector. That projector was set by agreement with VASP, so a repeat in VASP isn't wholly independent. "}, "run_times": ["melt and quench of 2 cells with the learned potential PET-MAD, 64 runs (166 atoms): 2,345 to 5,804 s each on 4 vCPUs (AMD EPYC, Intel Xeon).", "r²SCAN relaxation in our DFT code, 127 runs (166 atoms): 104 to 1,293 s each on 16 vCPUs (AMD EPYC, Intel Xeon).", "HSE06 single point in our DFT code, 4 runs (166 atoms): 643 to 992 s each on 16 vCPUs (AMD EPYC)."]}